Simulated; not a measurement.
{"material": "GdSi₂ on β-Ga₂O₃(100)", "family": "contacts to zinc oxide and gallium oxide", "design": {"semiconductor": "beta-Ga2O3", "face": "(100)", "contact": "GdSi2"}, "name": "GdSi₂ on β-Ga₂O₃(100)", "semiconductor": "beta-Ga2O3", "semiconductor_face": "(100)", "contact": "GdSi2", "contact_structure": "ThSi₂ type", "contact_space_group": "I4_1/amd", "spin": "none, so any magnetic order is left out", "terminating_element": null, "segregated_element": null, "method": "Periodic cells of alternating semiconductor and contact, each with two interfaces and its own orientation of the contact, which takes the strain. The learned potential PET-MAD chose each cell's endings and arrangement. Our DFT code then relaxed all but the semiconductor's middle in r²SCAN (PAW, 480 eV). A barrier joins r²SCAN's Fermi level to the bulk's HSE06 band edges through the electrostatic potential in that middle. It and the interface energy are means of the cell's two interfaces. The interface energy is against the bulk semiconductor and the strained contact, whose strain energy is the learned potential's, at the chemical potentials given, which are in the middle of any range that is left free, and against the pure element for any added atoms. That with no reservoir has each cell at the potentials that favour it least, of those that the two crystals allow. A relaxation has settled once its forces are under 0.12 eV/Å and the next step promises under 0.03 eV, or once they are under 0.35 eV/Å and two steps have gained under 0.03 eV.", "check_against_measurements": {"summary": "This method failed its comparison with measurements on such contacts. Against published electron barriers of 28 contacts on ZnO and β-Ga₂O₃, it was 0.57 eV off (root mean square), and 0.28 eV too low on average. The difference between two contacts was 0.75 eV off, which is worse than the 0.25 eV of predicting none, as it makes barriers vary with the metal far more than measured ones do. Compounds and interface energies are unchecked. That comparison came before the search was made to favour stoichiometric faces, and a rerun of most of its cases was still worse than predicting none. The calculated gaps of ZnO and β-Ga₂O₃ are only 2.50 and 4.19 eV, against a measured 3.35 (as quoted in Allen's thesis, University of Canterbury, 2008) and 4.88 (as quoted by Mock et al., Physical Review B 96, 245205, 2017), so hole barriers are probably too low. So these values are this method's, and aren't known to be a real contact's.", "properties": {}}, "known_limit": "Where our DFT code holds a lanthanide's 4f shell in the core, it uses pslibrary's PAW files with an added f projector. That projector was set by agreement with VASP, so a repeat in VASP isn't wholly independent.", "notes": ["the 4f electrons of Gd are held in the core, as for a trivalent atom", "every interface is clean and at 0 K; the search lets the outer 3 to 4 Å of each crystal mix, which for a reactive metal can take up most or all of the contact, as that may be only 11 Å thick", "the search is short and can miss the lowest arrangement, and the barriers have no image lowering or band bending", "the k-mesh is shifted to leave out the zone's centre, so states at a band's very edge aren't sampled; a negative barrier means that the Fermi level lies in the band, and its size is rough", "the learned potential was given Y in place of Gd", "in choosing the cells, any more or less O than a stoichiometric face has was priced at whichever end of the semiconductor's range of chemical potentials favours it least"], "caution": "Some of these results are doubtful; see the notes after them.", "electron_barrier_eV": 0.12, "hole_barrier_eV": 4.06, "hse06_band_gap_eV": 4.19, "interface_energy_J_per_m2": -5.54, "interface_energy_with_no_reservoir_J_per_m2": -1.76, "values_are": "means over the cells", "cells_without_a_result": 0, "barrier_standard_error_eV": 0.27, "barrier_standard_error_is": "from the 0.27 eV by which such a contact's cells usually scatter", "chemical_potentials_against_the_elements_eV": {"Ga": -2.61, "O": -1.74, "Gd": -0.92, "Si": -0.46}, "cells": [{"contact_face": "(001)", "contact_strains_percent": [5.8, 1.2], "area_angstrom2": 35.3, "formula": "Ga30Gd11O53Si16", "electron_barrier_eV": 0.12, "hole_barrier_eV": 4.06, "interface_energy_J_per_m2": -5.54, "k_mesh": [6, 4, 1], "largest_force_eV_per_angstrom": 0.059, "relaxation_settled": true, "thickest_mixed_layer_angstrom": 2.4, "contact_atoms": 27, "contact_atoms_over_3.6_angstrom_from_the_semiconductors": 15, "structure_from_the_learned_potential": {"lattice_angstrom": [[0.0, 5.808, 0.0], [-6.077, 0.0, 0.0], [-2.752, -2.599, 40.593]], "species": ["Si", "Si", "Si", "O", "Gd", "Gd", "O", "O", "O", "O", "Si", "O", "O", "O", "O", "Ga", "Ga", "Ga", "Ga", "O", "O", "O", "O", "Ga", "Ga", "Ga", "Ga", "O", "O", "O", "O", "O", "O", "O", "O", "Ga", "Ga", "Ga", "Ga", "O", "O", "O", "O", "Ga", "Ga", "Ga", "Ga", "O", "O", "O", "O", "O", "O", "O", "O", "Ga", "Ga", "Ga", "Ga", "O", "O", "O", "O", "Ga", "Ga", "Ga", "Ga", "O", "O", "O", "O", "O", "O", "O", "O", "Ga", "Ga", "Ga", "Ga", "O", "O", "O", "O", "Ga", "Ga", "Gd", "O", "O", "O", "O", "Gd", "Gd", "Si", "Si", "Si", "Si", "Gd", "Gd", "Si", "Si", "Si", "Si", "Gd", "Gd", "Si", "Si", "Si", "Si", "Gd", "Gd"], "cartesian_positions_angstrom": [[-3.38, 5.599, -16.425], [-0.149, 2.539, -16.381], [-1.821, 3.993, -15.334], [-0.685, 5.191, -14.927], [-4.73, 4.419, -13.724], [-1.482, 1.293, -13.513], [-3.394, 0.288, -13.161], [-3.359, 2.694, -12.838], [-5.817, 2.684, -12.84], [-5.756, 0.287, -12.784], [-4.538, 1.433, -12.603], [-1.529, 1.662, -11.077], [-1.531, 4.296, -11.004], [-4.571, 4.216, -10.953], [-4.491, 1.538, -10.915], [-2.995, 3.046, -10.852], [-0.074, 3.052, -10.838], [-1.518, 0.094, -10.063], [-4.555, 5.745, -9.916], [-0.031, 0.065, -8.993], [-3.003, 0.056, -8.986], [-0.009, 2.891, -8.933], [-3.029, 2.902, -8.93], [-4.555, 2.912, -7.875], [-1.52, 2.928, -7.852], [-0.008, 5.744, -7.03], [-3.029, 5.742, -7.03], [-4.558, 4.541, -7.045], [-1.516, 4.528, -6.975], [-4.558, 1.338, -6.902], [-1.517, 1.342, -6.889], [-3.043, 0.151, -5.064], [0.005, 0.152, -5.064], [-3.038, 2.77, -4.931], [0.0, 2.77, -4.931], [-1.519, 1.561, -4.864], [-4.557, 1.561, -4.864], [-3.038, 4.38, -4.054], [0.0, 4.38, -4.054], [-1.519, 4.423, -3.02], [-4.557, 4.423, -3.02], [-1.519, 1.426, -2.931], [-4.557, 1.426, -2.931], [0.0, 1.469, -1.897], [-3.038, 1.469, -1.897], [-1.519, 4.288, -1.087], [-4.557, 4.288, -1.087], [0.0, 3.079, -1.02], [-3.038, 3.079, -1.02], [0.0, 5.69, -0.913], [-3.038, 5.69, -0.913], [-1.519, 4.504, 0.913], [-4.557, 4.504, 0.913], [-1.519, 1.308, 1.02], [-4.557, 1.308, 1.02], [0.0, 0.099, 1.087], [-3.038, 0.099, 1.087], [-1.519, 2.918, 1.897], [-4.557, 2.918, 1.897], [0.0, 2.961, 2.931], [-3.038, 2.961, 2.931], [0.0, 5.772, 3.02], [-3.038, 5.772, 3.02], [-4.557, 0.006, 4.054], [-1.519, 0.006, 4.054], [0.0, 2.826, 4.864], [-3.038, 2.826, 4.864], [-4.557, 1.616, 4.931], [-1.519, 1.616, 4.931], [-4.557, 4.233, 5.074], [-1.519, 4.23, 5.056], [-3.026, 3.048, 6.902], [-0.011, 3.05, 6.902], [-3.033, 5.602, 7.035], [-0.007, 5.603, 7.036], [-1.52, 4.414, 7.036], [-4.559, 4.423, 7.067], [-2.952, 1.439, 7.83], [-0.082, 1.441, 7.829], [-4.555, 1.492, 8.738], [-1.517, 1.472, 8.969], [-1.522, 4.313, 9.081], [-4.561, 4.339, 9.189], [-2.973, 4.321, 10.148], [-0.071, 4.326, 10.149], [-4.562, 1.423, 10.821], [-3.073, 5.707, 11.413], [-6.043, 2.95, 11.425], [-6.039, 5.699, 11.454], [-3.087, 2.956, 11.46], [-1.525, 1.417, 12.281], [-4.563, 4.326, 12.876], [-1.507, 4.337, 14.046], [-4.54, 1.425, 14.072], [-2.99, 2.871, 15.174], [-0.062, 0.03, 15.17], [-6.072, 2.907, 16.272], [-3.024, -0.031, 16.277], [-3.037, 2.871, 17.474], [-6.035, -0.014, 17.473], [-4.537, 4.333, 18.55], [-1.5, 1.429, 18.525], [-1.51, 4.344, 19.642], [-4.544, 1.427, 19.678], [-4.498, 4.307, 20.842], [-1.522, 1.444, 20.813], [-3.016, -0.014, 21.911], [-6.104, 2.912, 21.874], [-6.0, 0.042, 23.073], [-3.004, 2.896, 23.352]]}, "structure_relaxed_in_r2scan": {"lattice_angstrom": [[0.0, 5.808, 0.0], [-6.077, 0.0, 0.0], [-2.787, -2.587, 40.619]], "species": ["Si", "Si", "Si", "O", "Gd", "Gd", "O", "O", "O", "O", "Si", "O", "O", "O", "O", "Ga", "Ga", "Ga", "Ga", "O", "O", "O", "O", "Ga", "Ga", "Ga", "Ga", "O", "O", "O", "O", "O", "O", "O", "O", "Ga", "Ga", "Ga", "Ga", "O", "O", "O", "O", "Ga", "Ga", "Ga", "Ga", "O", "O", "O", "O", "O", "O", "O", "O", "Ga", "Ga", "Ga", "Ga", "O", "O", "O", "O", "Ga", "Ga", "Ga", "Ga", "O", "O", "O", "O", "O", "O", "O", "O", "Ga", "Ga", "Ga", "Ga", "O", "O", "O", "O", "Ga", "Ga", "Gd", "O", "O", "O", "O", "Gd", "Gd", "Si", "Si", "Si", "Si", "Gd", "Gd", "Si", "Si", "Si", "Si", "Gd", "Gd", "Si", "Si", "Si", "Si", "Gd", "Gd"], "cartesian_positions_angstrom": [[-3.368, 5.504, -16.46], [-0.169, 2.494, -16.412], [-1.772, 3.992, -15.374], [-0.654, 5.191, -14.965], [-4.702, 4.417, -13.807], [-1.477, 1.299, -13.64], [-3.378, 0.282, -13.103], [-3.356, 2.687, -12.794], [-5.812, 2.689, -12.8], [-5.752, 0.286, -12.791], [-4.534, 1.418, -12.575], [-1.524, 1.679, -11.018], [-1.532, 4.296, -10.958], [-4.567, 4.202, -10.887], [-4.5, 1.529, -10.879], [-2.992, 3.039, -10.864], [-0.072, 3.049, -10.854], [-1.518, 0.102, -10.055], [-4.557, 5.743, -9.902], [-0.033, 0.064, -8.96], [-3.004, 0.057, -8.956], [-0.009, 2.897, -8.91], [-3.029, 2.906, -8.904], [-4.557, 2.917, -7.879], [-1.52, 2.932, -7.855], [-0.009, 5.741, -7.028], [-3.028, 5.739, -7.029], [-4.559, 4.537, -6.999], [-1.517, 4.522, -6.935], [-4.559, 1.341, -6.876], [-1.517, 1.344, -6.863], [-3.044, 0.159, -5.036], [0.004, 0.16, -5.035], [-3.038, 2.77, -4.931], [0.0, 2.77, -4.931], [-1.519, 1.561, -4.864], [-4.557, 1.561, -4.864], [-3.038, 4.38, -4.054], [0.0, 4.38, -4.054], [-1.519, 4.423, -3.02], [-4.557, 4.423, -3.02], [-1.519, 1.426, -2.931], [-4.557, 1.426, -2.931], [0.0, 1.469, -1.897], [-3.038, 1.469, -1.897], [-1.519, 4.288, -1.087], [-4.557, 4.288, -1.087], [0.0, 3.079, -1.02], [-3.038, 3.079, -1.02], [0.0, 5.69, -0.913], [-3.038, 5.69, -0.913], [-1.519, 4.504, 0.913], [-4.557, 4.504, 0.913], [-1.519, 1.308, 1.02], [-4.557, 1.308, 1.02], [0.0, 0.099, 1.087], [-3.038, 0.099, 1.087], [-1.519, 2.918, 1.897], [-4.557, 2.918, 1.897], [0.0, 2.961, 2.931], [-3.038, 2.961, 2.931], [0.0, 5.772, 3.02], [-3.038, 5.772, 3.02], [-4.557, 0.006, 4.054], [-1.519, 0.006, 4.054], [0.0, 2.826, 4.864], [-3.038, 2.826, 4.864], [-4.557, 1.616, 4.931], [-1.519, 1.616, 4.931], [-4.557, 4.222, 5.04], [-1.519, 4.219, 5.024], [-3.027, 3.046, 6.867], [-0.009, 3.046, 6.867], [-3.032, 5.588, 6.976], [-0.003, 5.589, 6.978], [-1.518, 4.404, 7.051], [-4.556, 4.411, 7.085], [-2.959, 1.422, 7.785], [-0.079, 1.423, 7.787], [-4.557, 1.485, 8.67], [-1.52, 1.459, 8.89], [-1.515, 4.309, 9.065], [-4.553, 4.339, 9.177], [-2.959, 4.308, 10.173], [-0.071, 4.319, 10.173], [-4.552, 1.408, 10.796], [-3.063, 5.683, 11.432], [-6.036, 2.949, 11.434], [-6.054, 5.696, 11.441], [-3.056, 2.938, 11.446], [-1.514, 1.41, 12.443], [-4.552, 4.316, 12.92], [-1.504, 4.322, 14.098], [-4.545, 1.413, 14.125], [-2.978, 2.837, 15.206], [-0.052, 0.007, 15.212], [-6.068, 2.874, 16.42], [-3.039, -0.046, 16.414], [-3.037, 2.876, 17.48], [-6.056, -0.04, 17.487], [-4.56, 4.306, 18.621], [-1.531, 1.399, 18.585], [-1.509, 4.322, 19.679], [-4.548, 1.408, 19.698], [-4.487, 4.296, 20.893], [-1.525, 1.441, 20.851], [-3.039, 0.005, 21.937], [-6.051, 2.858, 21.895], [-6.077, -0.046, 23.078], [-3.009, 2.891, 23.294]]}}], "notes_on_the_results": {"notes": ["in cell 1 one or more of the contact's atoms have at least four O neighbours, as in their oxide, which the mixed layer's thickness can miss; the barrier is that of this reacted interface", "in cell 1 the two interfaces together hold much more O than the semiconductor's formula gives, as the search could add and remove atoms; a real contact with less O to draw on could have another barrier", "at electron barriers under 0.31 eV the Fermi level is inside r²SCAN's own conduction band, whose electrons may hold the barrier up", "in its cell the two crystals have mixed, so the interface isn't abrupt: the barrier there is that of the mixed layer found, and not of the contact's own crystal and face, and the interface energy includes the heat of that reaction, as far as this thin cell and short search let it go", "the search could add or remove atoms at the chemical potentials given, as if from a reservoir, and the interface energy includes what that gained; had the two crystals been their only source, with pure elements left over, the same cells would give −1.76 J/m², or less if those elements reacted in turn", "the valence edge is the highest level on the k-mesh, without spin–orbit coupling, so the gap and the hole barrier may be a little over this method's converged values"]}, "run_times": ["structure search with the learned potential PET-MAD (110 atoms): 890 s on 16 vCPUs (AMD EPYC).", "r²SCAN relaxation in our DFT code (110 atoms): 301 s on 16 vCPUs (Intel Xeon).", "r²SCAN single point in our DFT code (110 atoms): 509 s on 16 vCPUs (Intel Xeon)."]}